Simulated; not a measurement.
{"formula": "K2PdP2", "space_group": "Cmcm", "property": "band gap", "method": {"name": "HSE06, without phonons or spin–orbit coupling, but for the values that name the coupling", "program": "dft", "known_error": "In our tests on nine compounds of Pd, Pt or Ir without moments, none an oxide, fluoride or chloride, HSE06 missed the measured gap by 0.3 eV on average, either way."}, "notes": ["HSE06's band edges were sought on its k-mesh, at points where the ground state's bands lie at or near their edges, and where its own levels pointed to a narrower gap. So a place that symmetry doesn't fix is usually taken from those bands, and is only rough.", "Coordinates of k are in the reciprocal axes of the conventional cell."], "values": {"band_gap_eV": 1.78, "gap_type": "indirect", "valence_top_at": "zone-boundary point k = (0, 1, 0.5)", "conduction_bottom_at": "near k = (0.55, 0, 0.35)", "least_direct_gap_eV": 1.88, "least_direct_gap_at": "zone-boundary point k = (0.5, 0.5, 0)", "band_gap_with_spin_orbit_eV": 1.78}, "structure": {"cell": {"a": 6.281, "b": 14.015, "c": 5.838}, "sites": [["K", "4c", 0, 0.2098, 0.25], ["K", "4c", 0, 0.5797, 0.25], ["Pd", "4a", 0, 0, 0], ["P", "8g", 0.1726, 0.8876, 0.25]], "relaxed_in": "r²SCAN+rVV10", "starting_structure": "a calculated one from the Materials Project"}, "ground_state": {"method": "r²SCAN+rVV10", "program": "dft", "energy_above_hull_meV_per_atom": 0, "band_gap_eV": 1.09, "magnetic_order": "none"}, "notes_on_the_results": {"notes": ["Spin–orbit coupling doesn't change the gap in r²SCAN on this structure, and so is taken not to change HSE06's."]}, "run_times": {"this_property": ["HSE06 single point with band energies (10 atoms, 75 k-points, bands at 10 k-points): 29 s on 16 vCPUs (AMD EPYC).", "r²SCAN single point, 2 runs (10 atoms): 8 s (36 k-points) and 14 s (160 k-points) on 4 vCPUs (AMD EPYC).", "r²SCAN single point with band energies, 3 runs (10 atoms, 36 k-points): from 11 s (bands at 15 k-points) to 19 s (bands at 65 k-points) on 4 vCPUs (AMD EPYC), summing to 42 s.", "r²SCAN+SOC single point with band energies (10 atoms, 36 k-points, with a search for the band edges over many further k-points): 13 s on 16 vCPUs (AMD EPYC).", "Together these used 15 vCPU-minutes.", "Of these, the runs added for a study of the band edges with spin–orbit coupling (methods run: r²SCAN, r²SCAN+SOC) used 7.7 vCPU-minutes.", "A calculation may also rest on runs that weren't added for it."]}}